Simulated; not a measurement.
{"formula": "PdPt3Ag2", "space_group": "P-3m1", "property": "magnetocrystalline anisotropy and orbital moments", "method": {"name": "r²SCAN with spin–orbit coupling, in the projected form, by second variation, summed by tetrahedra", "program": "dft", "known_error": "On 20 ferromagnetic metals in our tests, given their measured structures and orders, it had the measured easy direction for 16 and the anisotropy constant within a factor of two for 10, but another order can reverse its sign. r²SCAN has no unique form for spins that can tilt. On 60 random magnets with small cells, in the DFT code but with smearing, older PAW data and coarser k-meshes, the spin–orbit part in its multicollinear form, which we trust less, differed from the projected form's by a median of 21%, and had the other sign for 6. In the projected form, second variation came within 10% of self-consistent runs for 56 of the 58 of those that had both."}, "notes": ["With so heavy an element, second variation can be a third off a self-consistent result.", "The anisotropy is for 0 K, and includes the dipolar energy. We haven't tested the orbital moments against measurements.", "An element's sites are numbered as they come in the structure."], "caution": "The crystal's structure or ground state is in some doubt; see the notes after the results.", "values": {"anisotropy_constant_MJ_per_m3": -0.72, "anisotropy_energy_meV_per_magnetic_atom": -0.42, "easy_plane_at_right_angles_to": "c", "direction_is_clear_of_the_k_point_error": true, "spin_magnetisation_T": 0.07, "orbital_moments_μB": {"spins along c": {"Pd": 0.039, "Pt2": 0.032}, "spins along a": {"Pd": 0.013, "Pt2": 0.044}}}, "structure": {"cell": {"a": 2.774, "c": 14.154}, "sites": [["Pd", "1a", 0, 0, 0], ["Pt", "1b", 0, 0, 0.5], ["Pt", "2d", "1/3", "2/3", 0.1626], ["Ag", "2d", "1/3", "2/3", 0.6691]], "relaxed_in": "r²SCAN", "starting_structure": "a calculated one from the Open Quantum Materials Database"}, "ground_state": {"method": "r²SCAN", "program": "dft", "energy_above_hull_meV_per_atom": 10, "magnetic_order": "ferromagnetic", "kind_of_order_is_decided_in_this_method": false}, "notes_on_the_results": {"notes": ["Spin–orbit coupling is added to the collinear state by second variation. In r²SCAN the spin moments within atomic spheres are Pd 0.39, Pt2 0.11 μB.", "The spins lie in the plane at right angles to c. Along c they cost 0.42 meV per magnetic atom more, so K = −0.72 MJ/m³, to within about 0.05 from the k-points and how they are summed.", "In meV per magnetic atom, the energy along a less that along c is made of −0.396 from spin–orbit coupling in second variation with smearing, −0.025 from removing the smearing and −0.002 from the dipolar fields between the atoms (without a sample's shape). Half the change in each element's spin–orbit energy is Pd +0.300, Pt −0.554, Ag +0.002. That splits what two elements cause together equally between them, and would add up to the first part if second order were exact. Here the shares add up to −0.253, which is far from it, so they are at best a rough guide to which element causes the anisotropy.", "Orbital moments are means over a site's atoms, projected on orthogonalised (Löwdin) atomic orbitals, in second variation, and positive where parallel to the atom's spin.", "The anisotropy field 2|K|/M would be 24.6 T, but no field, magnetic hardness or energy product is given as a value where μ₀M is under 0.2 T.", "The dipolar part is summed over the spin density of the run without spin–orbit coupling. It leaves out each atom's field on itself, taking an atom to be all the points that lie nearest to it.", "In its projected form, r²SCAN sees the spin density only along the direction that is being tested, so a tilt of the spins away from that direction has no exchange field.", "The finest k-mesh has 11,907 points. The directions' energies are summed on it by tetrahedra, which have no smearing but converge more slowly with the k-mesh. The density, the spin and orbital moments and the elements' shares have a Gaussian smearing of 0.1 eV. The PAW data and the cutoff, of 627 eV, are the defaults of the DFT code.", "The remaining notes are on the crystal's structure and ground state.", "The magnetic order is undecided, since the lowest states are too close to rank with confidence. DFT often gives a metal weak moments that the real one lacks, so this one's may not be real."]}, "run_times": {"this_property": ["r²SCAN single point (6 atoms, 441 k-points, spin-polarised): 16 s on 4 vCPUs (AMD EPYC).", "NumPy and SciPy, dipolar sum over the spin density: 2 s on 4 vCPUs (AMD EPYC).", "r²SCAN single point with force-theorem magnetic anisotropy, continued from the converged state, 2 runs (6 atoms, 441 k-points, spin-polarised): 99 s (3,528-point k-mesh for the non-self-consistent bands) and 3.6 min (11,907-point k-mesh for the non-self-consistent bands) on 4 vCPUs (AMD EPYC).", "Together these used 22 vCPU-minutes."]}}